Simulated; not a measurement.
{"series": "The ions of MH3Et, in the gas", "what_changes": "the central atom, M", "about": "These values are gathered from the members' own records, and the series may have further members that aren't given here. A pair of members is compared in the methods that have both. The methods disagree on it if two put it in opposite orders, each by more than any stated margin, and it's otherwise too close to tell if one is within that margin. Signs are counted likewise. A percentage is null where the mean size is within the margin. Agreement between methods doesn't show that they're right.", "quantities": [{"quantity": "the vertical ionisation energy, in eV", "methods_and_checks": ["Single points in PySCF, in a triple-zeta basis with diffuse functions (quadruple zeta for CCSD(T)), on ωB97X-D3(BJ) structures, with a shared spin–orbit shift and, unless the value is vertical, zero-point energy. A member may never have been made. The check that follows covers only the members that are marked as within it. On 58 measured vertical ionisation energies of main-group molecules (all closed-shell, and mostly halides, hydrides and organics), ωB97M-V is off by a mean of 0.14 eV (1.3%), which passes the limit of 3% that was set beforehand, as do its trends."], "members": [{"member": "SiH3Et", "ωB97M-V": 10.85, "PBE0-D3(BJ)": 10.65, "r²SCAN-D4": 10.54, "B2GP-PLYP-D3(BJ)": 10.84, "CCSD(T)": 10.97}, {"member": "GeH3Et", "ωB97M-V": 10.51, "PBE0-D3(BJ)": 10.36, "r²SCAN-D4": 10.25, "B2GP-PLYP-D3(BJ)": 10.52, "CCSD(T)": 10.64}, {"member": "SnH3Et", "ωB97M-V": 9.96, "PBE0-D3(BJ)": 9.81, "r²SCAN-D4": 9.69, "B2GP-PLYP-D3(BJ)": 9.95, "CCSD(T)": 10.05}], "agreement": {"margin": 0.05, "all methods": {"on_each_member's_sign": {"agree": 3, "disagree": 0}, "on_each_pair's_order": {"agree": 3, "disagree": 0}}, "PBE0-D3(BJ) against ωB97M-V": {"on_each_member's_sign": {"agree": 3, "disagree": 0}, "on_each_pair's_order": {"agree": 3, "disagree": 0}, "mean_difference": -0.167, "mean_absolute_difference_as_percent_of_the_mean_size": 1.6, "mean_absolute_difference_in_changes_between_members_as_percent_of_their_mean_size": 5.6}, "r²SCAN-D4 against ωB97M-V": {"on_each_member's_sign": {"agree": 3, "disagree": 0}, "on_each_pair's_order": {"agree": 3, "disagree": 0}, "mean_difference": -0.28, "mean_absolute_difference_as_percent_of_the_mean_size": 2.7, "mean_absolute_difference_in_changes_between_members_as_percent_of_their_mean_size": 5.6}, "B2GP-PLYP-D3(BJ) against ωB97M-V": {"on_each_member's_sign": {"agree": 3, "disagree": 0}, "on_each_pair's_order": {"agree": 3, "disagree": 0}, "mean_difference": -0.00333, "mean_absolute_difference_as_percent_of_the_mean_size": 0.1, "mean_absolute_difference_in_changes_between_members_as_percent_of_their_mean_size": 2.2}, "CCSD(T) against ωB97M-V": {"on_each_member's_sign": {"agree": 3, "disagree": 0}, "on_each_pair's_order": {"agree": 3, "disagree": 0}, "mean_difference": 0.113, "mean_absolute_difference_as_percent_of_the_mean_size": 1.1, "mean_absolute_difference_in_changes_between_members_as_percent_of_their_mean_size": 4.5}}}, {"quantity": "the adiabatic ionisation energy, in eV", "methods_and_checks": ["Single points in PySCF, in a triple-zeta basis with diffuse functions (quadruple zeta for CCSD(T)), on ωB97X-D3(BJ) structures, with a shared spin–orbit shift and, unless the value is vertical, zero-point energy. A member may never have been made. Each ion has the lowest form that any start reached. Other isomers weren't searched for, and may lie lower. The check that follows covers only the members that are marked as within it. On 34 measured adiabatic ionisation energies of main-group molecules (mostly small hydrides, halides and alkyls, and none of Ga, In, Sn or Zn), ωB97M-V is off by a mean of 0.16 eV (1.6%), which passes the limit of 3% that was set beforehand, as do its trends."], "members": [{"member": "SiH3Et", "ωB97M-V": 9.73, "PBE0-D3(BJ)": 9.6, "r²SCAN-D4": 9.51, "B2GP-PLYP-D3(BJ)": 9.69, "CCSD(T)": 9.83}, {"member": "GeH3Et", "ωB97M-V": 9.38, "PBE0-D3(BJ)": 9.28, "r²SCAN-D4": 9.2, "B2GP-PLYP-D3(BJ)": 9.38, "CCSD(T)": 9.54}, {"member": "SnH3Et", "note": "SnH3Et⁺ has 2 stretched or broken Sn–H bonds (2.46, 2.48 Å) and 1 new H–H contact at a bonding distance (0.76 Å). Without the long bonds, its pieces are C2H6Sn (Hirshfeld charge +0.86) and H2 (Hirshfeld charge +0.14). So this value isn't comparable with an intact ion's.", "ωB97M-V": 8.54, "PBE0-D3(BJ)": 8.45, "r²SCAN-D4": 8.41, "B2GP-PLYP-D3(BJ)": 8.44, "CCSD(T)": 8.61}], "agreement": {"margin": 0.05, "all methods": {"on_each_member's_sign": {"agree": 3, "disagree": 0}, "on_each_pair's_order": {"agree": 3, "disagree": 0}}, "PBE0-D3(BJ) against ωB97M-V": {"on_each_member's_sign": {"agree": 3, "disagree": 0}, "on_each_pair's_order": {"agree": 3, "disagree": 0}, "mean_difference": -0.107, "mean_absolute_difference_as_percent_of_the_mean_size": 1.2, "mean_absolute_difference_in_changes_between_members_as_percent_of_their_mean_size": 3.4}, "r²SCAN-D4 against ωB97M-V": {"on_each_member's_sign": {"agree": 3, "disagree": 0}, "on_each_pair's_order": {"agree": 3, "disagree": 0}, "mean_difference": -0.177, "mean_absolute_difference_as_percent_of_the_mean_size": 1.9, "mean_absolute_difference_in_changes_between_members_as_percent_of_their_mean_size": 7.6}, "B2GP-PLYP-D3(BJ) against ωB97M-V": {"on_each_member's_sign": {"agree": 3, "disagree": 0}, "on_each_pair's_order": {"agree": 3, "disagree": 0}, "mean_difference": -0.0467, "mean_absolute_difference_as_percent_of_the_mean_size": 0.5, "mean_absolute_difference_in_changes_between_members_as_percent_of_their_mean_size": 8.4}, "CCSD(T) against ωB97M-V": {"on_each_member's_sign": {"agree": 3, "disagree": 0}, "on_each_pair's_order": {"agree": 3, "disagree": 0}, "mean_difference": 0.11, "mean_absolute_difference_as_percent_of_the_mean_size": 1.2, "mean_absolute_difference_in_changes_between_members_as_percent_of_their_mean_size": 7.6}}}, {"quantity": "the peak of the total cross section for ionisation by electrons, in Å²", "methods_and_checks": ["The binary-encounter-Bethe (BEB) model, on PySCF's Hartree–Fock orbitals with its threshold moved to DFT's ionisation energy, or on G₀W₀'s levels from ωB97X-D3(BJ). Both have core potentials beyond Ne. On 13 measured peak cross sections of main-group molecules (etchants, CO2 and halides of Si, Ga, Ge and Sn), BEB on Hartree–Fock's levels is off by a mean of 1.54 Å² (20.6%), and it misses the limits that were set beforehand (20% in values, 50% in their differences, and 85% of those with the right sign). On those 13, BEB on G₀W₀'s levels is off by 22.7%, and misses the limits too. On 7 more (alcohols, oxides of nitrogen and C2H2), which are too few to judge, the two are off by 12.5% and 20.6%, or 16.1% and 19.5% with a rough value for SiMe4."], "members": [{"member": "SiH3Et", "BEB on Hartree–Fock's levels": 9.83, "BEB on G₀W₀'s levels": 10.6}, {"member": "GeH3Et", "BEB on Hartree–Fock's levels": 10.1, "BEB on G₀W₀'s levels": 10.9}, {"member": "SnH3Et", "BEB on Hartree–Fock's levels": 10.7, "BEB on G₀W₀'s levels": 11.5}], "agreement": {"BEB on G₀W₀'s levels against BEB on Hartree–Fock's levels": {"on_each_member's_sign": {"agree": 3, "disagree": 0}, "on_each_pair's_order": {"agree": 3, "disagree": 0}, "mean_difference": 0.79, "mean_absolute_difference_as_percent_of_the_mean_size": 7.7, "mean_absolute_difference_in_changes_between_members_as_percent_of_their_mean_size": 3.4}}}, {"quantity": "the mean static electronic polarisability, in Å³", "methods_and_checks": ["ωB97M-V without its VV10 term, in PySCF, with all electrons in x2c-TZVPPall and diffuse functions. The polarisability is the electronic part alone, from the dipole in small static fields. The check that follows covers only the members that are marked as within it. On 16 measured polarisabilities (of hydrides, halides, three metallocenes and OsO4), ωB97M-V is off by a mean of 0.31 Å³ (3.6%), which passes the limit of 6% that was set beforehand, as do its trends."], "members": [{"member": "SiH3Et", "ωB97M-V": 8.2}, {"member": "GeH3Et", "ωB97M-V": 8.84}, {"member": "SnH3Et", "ωB97M-V": 10.2}]}]}